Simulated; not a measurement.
{"title": "Electromigration: the electrons' wind on Si as it jumps into a vacancy of LuSi", "method": "Plane-wave PAW DFT, at 570 eV with a Fermi–Dirac smearing of 0.1 eV and no spin–orbit coupling, in a cell of 128 sites at the cold lattice. r²SCAN relaxed this named jump's ends, from shaken starts, and its path, by a nudged elastic band of five images that also tried three routes to the side, and searched its start and top for lower electronic states. Other routes through the crystal weren't searched here. On a spline through that band, and with no further relaxation, 15 images (half of them by symmetry) gave self-consistent Hamiltonians on 4×4×4 k-points, which the program projected on s, p and d orbitals on 2×2×2. The highest energy is that of a parabola through the top three. The wind is from our own script, and not from that program. It sets each Hamiltonian into the infinite crystal, solves for the scattered waves at the Fermi level (broadened by 0.06 eV) to all orders, fills them as a current would with one relaxation time for all, and sums their work on the atom and its yielding neighbours. Between images it interpolates the Hamiltonians by a cubic, and takes more points of that wherever the force peaks. PBEsol, RPBE and LAK take the same path, scaled to each one's own volume of the crystal, and start from the same spin state. This is a jump in the bulk, whereas atoms in a thin line mostly move along its boundaries and faces. LAK's energies aren't given.", "our tests": "From cells of 64 sites to ones of 108 or 125, r²SCAN's K changed by 1 to 11% for the own atoms of Al, Cu and Mo, by 9 µΩ·cm (over half of a value near zero) for Rh's, and by 40% for Ni in NiAl. From about 100 sites to twice as many, it changed by 7% for that jump and by 4% for one of Al in CuAl2. Twice as many images changed it by 2% or less for Mn in Cu and Nb in Al3Nb, by 3 and 12 µΩ·cm (17% and nearly all, of values near zero) for Ir in IrAl and Rh in RhSi, and by 6 to 48% for Co in Cu, Rh, Ir, W and Co2Si, whose electronic state seems to switch on the way. A band of 11 images changed it by at most 5% in five crooked jumps, and twice the broadening raised Mo's by 11%. On unrelaxed jumps in PBEsol, a rough second route through the program's own linear response gave the force at the top within about 15% in Cu and Al and 35% in Mo. The single relaxation time is untested, and matters most where electrons and holes nearly cancel.", "lab check": "This method missed its lab check. Against 14 firmly measured effective charges times resistivities, nearly all in noble or simple metals, the main method had the wrong sign in 1 (sodium, whose cold cell distorted), and erred by a factor of 1.7 on average, with a wrong sign counted as tenfold. Against 14 less certain ones it had the wrong sign in 4, and the factor was 3.3. In transition metals its sign was wrong in 3 of 4. Most measurements include the direct force, and laboratories differ severalfold. We found none for Ru, Mo, Rh, Ir, W or a compound.", "host": {"formula": "LuSi", "structure": "CrB type", "space group": "Cmcm (63)", "a, b and c in r²SCAN, Å": [4.134, 10.233, 3.75]}, "jump": {"sites": "from the Si site to another", "length, Å": 3.75, "in units of a, b and c": [0.0, 0.0, -1.0], "its path, in r²SCAN": "With its copies this jump leads only along chains."}, "result": {"about": "K is the current's work over the whole jump, divided by the jump's length, the charge e and the current density. It's negative where the atom is pushed along the electrons' flow, towards the anode, and K over the metal's resistivity is the wind's part of this jump's effective charge Z*. The field's direct force isn't in it. An element's measured Z* combines all the jumps that carry it through the crystal, and a solute's also has the flow of vacancies around it.", "the wind's coefficient K, in µΩ·cm, for a current along the jump": {"r²SCAN": -141, "PBEsol": -95, "RPBE": -125, "LAK": -163}, "K with the Fermi level 0.05 eV lower and higher, in r²SCAN": [-154, -130], "direction": "As calculated, with the current along the jump, the wind pushes it along the electrons' flow in each method, and their range is 52% of their mean. K's real sign may be the opposite, since this method often had the wrong sign against the few, uncertain measurements in transition metals.", "the size of its mean force at 10 MA/cm², in r²SCAN, eV/µm": 0.14, "the highest energy over the start, with no current, eV": {"r²SCAN": 3.45, "PBEsol": 3.56, "RPBE": 3.19}, "rates": {"about": "The common logarithm of (kT/h) exp(−E/kT), per second, for this jump once the vacancy is there, with the highest energy as E. The prefactor is assumed, so it may be a power of ten or two off. In our tests, larger cells changed such barriers by up to 7%, or by up to about 2.5 powers of ten at 105 °C.", "105 °C": {"r²SCAN": -33.1, "PBEsol": -34.5, "RPBE": -29.6}, "400 °C": {"r²SCAN": -12.7, "PBEsol": -13.5, "RPBE": -10.7}}}, "along the path, in r²SCAN": {"the atom's progress along the jump at each image, Å": [-0.02, 0.18, 0.4, 0.65, 0.92, 1.23, 1.54, 1.88, 2.2, 2.52, 2.83, 3.1, 3.35, 3.57, 3.77], "energy at each image, eV": [0.0, 0.19, 0.65, 1.31, 2.09, 2.81, 3.29, 3.45, 3.29, 2.81, 2.09, 1.31, 0.65, 0.19, 0.0], "K in each stretch between images, µΩ·cm": [-271, -310, -263, -185, -117, -43, 72, 72, -43, -117, -184, -264, -310, -272], "its nearest atoms in r²SCAN, Å": {"at the start": ["1 Si at 2.45", "1 Si at 2.47", "2 Lu at 2.84", "2 Lu at 2.85", "1 Lu at 2.88"], "at the top": ["1 Si at 2.28", "1 Lu at 2.53", "1 Lu at 2.61"]}, "the whole defect's resistivity, µΩ·cm per at.%": {"by our script, with Ziman's formula, along the jump": {"at the start": 15.0, "at the middle image": 25.7}, "at the start, as a mean over directions": {"by that formula": 73.3, "by the program's own solver, in r²SCAN": 60.5}}}, "series": ["The electrons' wind on the host atoms in conductors for wiring"], "structures, in r²SCAN": {"crystal": {"primitive vectors, Å": [[0.0, 0.0, -3.7496], [-4.1341, 0.0, 0.0], [-2.0671, 5.1165, 0.0]], "atoms, Å": ["Lu -4.1341 1.4368 -2.8122", "Lu -2.0671 3.6797 -0.9374", "Si -4.1341 4.3125 -2.8122", "Si -2.0671 0.804 -0.9374"], "supercell, in primitive vectors": [[4, 0, 0], [-2, -1, -2], [-2, 3, -2]]}, "the jump's two sites, Å": [[-4.1341, 4.3125, -2.8122], [-4.1341, 4.3125, -6.5619]], "the atom and its nearest at the start, from its first site": ["Si 0 0.017 0.023", "Si 0.001 1.565 -1.871", "Si 0 1.613 1.903", "Lu -2.023 -0.634 -1.858", "Lu 2.022 -0.634 -1.859", "Lu -2.064 -0.635 1.87", "Lu 2.065 -0.634 1.87", "Lu 0 -2.868 -0.014", "Lu 2.042 2.243 -0.002", "Lu -2.042 2.243 -0.002", "Si -0.001 0.014 3.75", "Si 4.122 -0.003 -0.007", "Si -4.123 -0.003 -0.006", "Si -2.067 -3.512 1.875", "Si 2.068 -3.513 1.875", "Si -2.064 -3.519 -1.872", "Si 2.065 -3.52 -1.873", "Lu -0.001 -2.867 3.75", "Lu 0 -2.91 -3.749"], "the atom and its nearest at the top, from its first site": ["Si 0.196 -0.384 -1.875", "Si -0.184 1.869 -1.875", "Lu 2.668 -0.917 -1.875", "Lu -2.392 -0.698 -1.875", "Lu 0.018 -2.802 -0.069", "Lu 0.018 -2.802 -3.68", "Lu 2.004 2.137 -3.692", "Lu 2.004 2.137 -0.057", "Si 2.112 -3.615 -1.875", "Si -2.098 -3.531 -1.875", "Lu -2.123 2.255 -3.795", "Lu -2.123 2.255 0.046", "Si -0.023 1.499 -5.579", "Si -0.023 1.499 1.829", "Lu 2.055 -0.636 1.86", "Lu 2.055 -0.636 -5.609", "Lu -2.069 -0.631 1.887", "Lu -2.069 -0.631 -5.637", "Si 4.18 1.58 -1.875", "Si 4.225 0.02 0.088", "Si 4.225 0.02 -3.838"]}, "run_times": ["r²SCAN relaxation of the perfect crystal (4 atoms): 30 s on 8 vCPUs (AMD EPYC).", "r²SCAN relaxations and nudged elastic band in the DFT code, in which at least one calculation stopped for want of memory (127 atoms): 10,748 s on 16 vCPUs (Intel Xeon).", "r²SCAN relaxations and nudged elastic band in the DFT code (127 atoms): 406 s on one H100.", "r²SCAN single points along a jump, with their models in local orbitals, in the DFT code (127 atoms): 8,709 s on 32 vCPUs (AMD EPYC 9755).", "PBEsol stresses of the perfect crystal, for its volume, in the DFT code (4 atoms): 55 s on 8 vCPUs (AMD EPYC).", "PBEsol single points along a jump, with their models in local orbitals, in the DFT code (127 atoms): 7,748 s on 32 vCPUs (Intel Xeon).", "RPBE stresses of the perfect crystal, for its volume, in the DFT code (4 atoms): 52 s on 8 vCPUs (AMD EPYC).", "RPBE single points along a jump, with their models in local orbitals, in the DFT code (127 atoms): 11,643 s on 32 vCPUs (Intel Xeon).", "LAK stresses of the perfect crystal, for its volume, in the DFT code (4 atoms): 60 s on 8 vCPUs (AMD EPYC).", "LAK single points along a jump, with their models in local orbitals, in the DFT code (127 atoms): 6,605 s on 32 vCPUs (Intel Xeon).", "r²SCAN residual resistivity in the DFT code (127 atoms): 1,148 s on 16 vCPUs (Intel Xeon)."]}